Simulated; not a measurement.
{"formula": "Na2MnZr2S6", "space_group": "C2/m", "property": "magnetocrystalline anisotropy and orbital moments", "method": {"name": "r²SCAN with spin–orbit coupling, in the projected form, by second variation", "program": "dft", "known_error": "On insulators with first-row d³ or high-spin d⁵ ions in our tests, it missed the measured anisotropy by up to 0.35 meV per magnetic atom. On eight of those in the DFT code, second variation missed by up to 0.13 meV, which was half of that crystal's measured value, and gave the wrong sign for one with a tiny anisotropy. r²SCAN has no unique form for spins that can tilt. On 60 random magnets with small cells, in the DFT code but with older PAW data and coarser k-meshes, the spin–orbit part in its multicollinear form, which we trust less, differed from the projected form's by a median of 21%, and had the other sign for 6. In the projected form, second variation came within 10% of self-consistent runs for 56 of the 58 of those that had both."}, "notes": ["These values belong to the calculated collinear order, which may well not be the real one, and another order would have others.", "The anisotropy is for 0 K, and includes the dipolar energy. We haven't tested the orbital moments against measurements.", "The remaining notes are on the crystal's structure and ground state.", "r²SCAN can choose the wrong magnetic order, or give one to a crystal that really has none."], "caution": "The crystal's structure or ground state is in some doubt; see the notes after the results.", "values": {"anisotropy_constant_MJ_per_m3": 0.015, "anisotropy_energy_meV_per_magnetic_atom": 0.023, "easy_axis": "[0.57 1 0.04]", "hard_axis": "[−0.42 0.12 1]", "direction_is_clear_of_the_known_error": false, "orbital_moments_μB": {"spins along [0.57 1 0.04]": {"Mn": 0.004}, "spins along [1 −0.15 0.60]": {"Mn": 0.005}}}, "structure": {"cell": {"a": 6.418, "b": 11.214, "c": 7.015, "beta": 107.5}, "sites": [["Na", "4g", 0, 0.1642, 0], ["Mn", "2c", 0, 0, 0.5], ["Zr", "4h", 0, 0.3337, 0.5], ["S", "4i", 0.2647, 0, 0.2865], ["S", "8j", 0.2398, 0.1705, 0.7157]], "relaxed_in": "r²SCAN", "starting_structure": "a calculated one from the Alexandria database"}, "ground_state": {"method": "r²SCAN", "program": "dft", "energy_above_hull_meV_per_atom": 1, "magnetic_order": "antiferromagnetic"}, "notes_on_the_results": {"notes": ["In the calculated order, spins are opposed in all of the Mn–Mn pairs at 6.42 Å and in half at 6.46 Å. The real crystal's pattern can be another.", "Spin–orbit coupling is added to the collinear state by second variation. In r²SCAN the spin moments within atomic spheres are Mn ±4.35 μB. Without spin–orbit coupling, and on a rough k-mesh, the gap is about 1.2 eV.", "The easiest direction comes out as [0.57 1 0.04]. Spins along [1 −0.15 0.60] cost 0.0226 meV per magnetic atom more, and along [−0.42 0.12 1], the hardest, 0.0473. The barrier between the first two is K = 0.0150 MJ/m³, to within about 0.0002 from the k-points and their smearing. K is less than semilocal functionals usually miss by in an insulator, so which direction is easier isn't settled. The order has less symmetry than the crystal, and this is for the domain whose spins are reversed by the shortest step along [1 −1 0] and kept by that along [110].", "In meV per magnetic atom, the energy along [1 −0.15 0.60] less that along [0.57 1 0.04] is made of +0.0115 from spin–orbit coupling in second variation and +0.0111 from the dipolar fields between the atoms (without a sample's shape). Half the change in each element's spin–orbit energy is Na +0.0000, Mn +0.0131, Zr +0.0042, S −0.0056. That splits what two elements cause together equally between them, and would add up to the first part if second order were exact.", "Orbital moments are means over a site's atoms, projected on orthogonalised (Löwdin) atomic orbitals, in second variation, and positive where parallel to the atom's spin.", "The dipolar part is summed over the spin density of the run without spin–orbit coupling. It leaves out each atom's field on itself, taking an atom to be all the points that lie nearest to it. With touching spheres as the atoms, it would be +0.0104 meV per magnetic atom, in place of +0.0111.", "In its projected form, r²SCAN sees the spin density only along the direction that is being tested, so a tilt of the spins away from that direction has no exchange field.", "The finest k-mesh has 144 points, with a smearing of 0.05 eV. The directions are compared by their free energies at that smearing. The PAW data and the cutoff, of 528 eV, are the defaults of the DFT code.", "The remaining notes are on the crystal's structure and ground state.", "Without a U, the gap in r²SCAN of a compound with moments on an open d shell can be several times too narrow."]}, "run_times": {"this_property": ["r²SCAN single point (22 atoms, 18 k-points, spin-polarised): 18 s on 4 vCPUs (Intel Xeon).", "NumPy and SciPy, dipolar sum over the spin density: 15 s on 4 vCPUs (Intel Xeon).", "r²SCAN single point with force-theorem magnetic anisotropy, continued from the converged state, 2 runs (22 atoms, 18 k-points, spin-polarised): 93 s and 5.1 min (144-point k-mesh for the non-self-consistent bands) on 4 vCPUs (Intel Xeon).", "Together these used 29 vCPU-minutes."]}}